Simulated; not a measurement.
{"formula": "Nd2MoO6", "space_group": "I4_1/acd", "property": "refractive index and optical absorption", "method": {"name": "r²SCAN by independent particles, moved to HSE06's gap, without excitons, local fields, phonons or spin–orbit coupling", "program": "our DFT code", "known_error": "We have no test with 4f electrons held in the core, and in our tests on 54 other crystals with direct gaps over 1.2 eV, it missed the refractive index measured below the gap by 3% on average."}, "notes": ["The 4f electrons of Nd are held in the core, so every transition from or to them is missing, and the real crystal can absorb light below these onsets.", "The onsets share the error of HSE06's gap. In our tests on 25 oxides of early transition metals to which it gave 2 to 4 eV, HSE06 missed the measured gap, mostly an edge of absorption, by 0.4 eV on average, and was usually too wide.", "The remaining notes are on the crystal's structure and ground state.", "Nd is calculated as trivalent, with its 4f electrons held in the core, so their moment and levels are left out. Its PAW file is pslibrary's, regenerated with an added f projector that was set by agreement with VASP.", "The gap in r²SCAN is usually too narrow, but the 4f levels that are left out, above all Pr's and Tb's, can really lie inside a wide gap, and make the real one narrower still."], "values": {"refractive_index_at_long_wavelengths": 2.1, "electronic_permittivity": 4.41, "refractive_index_at_589_nm": 2.16, "refractive_index_at_589_nm_by_polarisation": {"across c": 2.13, "along c": 2.21}, "birefringence_at_long_wavelengths": 0.065, "birefringence_at_589_nm": 0.075, "abbe_number": 27, "onset_of_direct_absorption_at_1_per_μm_eV": 3.99, "onset_above_band_gap_eV": 0.14, "onset_of_direct_absorption_at_10_per_μm_eV": 4.82, "direct_absorption_at_589_nm_per_μm": 0, "efficiency_of_an_ideal_solar_cell_0.5_μm_thick_by_direct_absorption_percent": 0.0}, "structure": {"origin_choice": 2, "cell": {"a": 5.693, "c": 31.704}, "sites": [["Nd", "16d", 0, 0.25, 0.0381], ["Mo", "8a", 0, 0.25, 0.375], ["O", "16e", 0.2439, 0, 0.25], ["O", "32g", 0.1688, 0.0783, 0.8391]], "relaxed_in": "r²SCAN", "starting_structure": "a calculated one from the Materials Project"}, "ground_state": {"method": "r²SCAN", "program": "our DFT code", "energy_above_hull_meV_per_atom": 0, "magnetic_order_without_4f_moments": "none"}, "notes_on_the_results": {"notes": ["Every transition is moved up by 0.96 eV, which makes the least direct gap 3.98 eV, as in HSE06. The band gap in HSE06 is 3.85 eV, and without phonons nothing is absorbed between the two.", "The transition across r²SCAN's least direct gap, at Γ, is forbidden or nearly so: its Kane energy 2|p|²/m is under 0.01 eV. The first transition at that point whose mean Kane energy is 1 eV or more lies 1.53 eV higher.", "The polarisations' onsets lie close together: their spread, from where one reaches 1 per μm to where all do, is 0.02 eV.", "Up to 11 eV, the mean ε₂, smoothed by 0.1 eV, has peaks of 4.1 at 5.7 eV, 4.3 at 6.4 eV, 7.5 at 9.3 eV and 5.5 at 10.2 eV."]}, "run_times": {"this_property": ["Our DFT code, HSE06 single point with band energies (36 atoms, 25 k-points, bands at 6 k-points): 10 min on 16 vCPUs (AMD EPYC).", "Our DFT code, r²SCAN single point with independent-particle optics, 2 runs (36 atoms, 49 k-points): 52 s (1 k-point for the optics, 117 empty bands) and 17 min (169 empty bands, k·p interpolation between the k-points) on 4 vCPUs (AMD EPYC).", "Together these used 3.9 vCPU-hours."]}}